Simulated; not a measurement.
{"reaction": "Lu(OiPr)3 → LuH(OiPr)2 + Me2CO", "what": "β-Hydride elimination from OiPr in triisopropoxolutetium, in the gas", "ligands": {"OiPr": "isopropoxo"}, "about": "Each species is calculated as one uncharged molecule in vacuum, in its lowest form found, whatever its form in a real solid, liquid or vapour. Molecules are chosen to fill series, and some have never been made.", "series": ["β-Hydride elimination from OiPr in M(OiPr)3, in the gas", "β-Hydride elimination from X in LuX3, in the gas"], "method": {"program": "The DFT code, in Gaussian basis sets, with all electrons and scalar relativity (X2C).", "structures": "Shapes, conformers and spins were searched with the learned potential OrbMol-v2. The lowest few of each spin were then relaxed in PBE0-D3(BJ), which also gave the harmonic vibrations. That used x2c-TZVPPall on C and H, and the energies' basis on other atoms.", "energies": "Single points on those structures, each with a search for lower electronic states, in x2c-TZVPPall (quadruple zeta from K on) with added diffuse functions, and with no counterpoise correction. Open shells are unrestricted, and so is a singlet where that lowers it. Each species has the spin that is lowest in ωB97M-V, which is the main method. ωB97M(2) is a double hybrid.", "CCSD(T)": "On restricted Hartree–Fock orbitals, in x2c-TZVPPall, plus MP2's change on going to x2c-QZVPPall with added diffuse functions. Hf to Hg instead have cc-pwCVTZ-PP and cc-pwCVQZ-PP, with core potentials. The valence is correlated, with any shells just under it, and the rest is frozen. It isn't extrapolated to a complete basis.", "thermal_terms": "An ideal gas at 1 bar, of rigid rotors with PBE0-D3(BJ)'s unscaled harmonic vibrations. The entropy of modes under about 100 cm⁻¹ is damped by Grimme's formula. Only one conformer counts, so entropies and free energies of floppy molecules are rough. All the methods share these terms, and the spin–orbit shift.", "charges_and_bond_orders": "Intrinsic charges and spin populations come from the DFT code's own form of intrinsic atomic orbitals, and bond orders are Wiberg–Mayer indices in similar orbitals.", "spin_orbit_coupling": "Its shift is that of self-consistent two-component PBE0, in a triple-zeta basis with spin–orbit core potentials on heavy atoms. A light degenerate radical has its first-order lowering instead, and a free F, Cl or Br atom has its hydride's shift plus that lowering (an atom's from the DFT code's built-in PBE atom)."}, "check_against_measurements": "This kind of step is unchecked, as the check had no such case. On 16 measured enthalpies of reductive elimination (of H2, CH4, SiH4 or a halogen, mostly from groups 13 and 14), ωB97M-V is off by a mean of 11 kJ/mol (3.7%), and passes the marks that were set beforehand.", "check_of_the_search": "Of 139 random reactions that were searched again, with 2.5 times the effort and other random starts, 0 of 263 species and 2 of 32 saddles came out over 4 kJ/mol lower. The largest fall in a barrier was 41 kJ/mol (13%). The reaction enthalpies moved by a mean of 0.1 kJ/mol (0.04%). That leaves out 1 whose repeat hadn't ended.", "products_less_reactants": {"enthalpy_at_298_K_kJ_per_mol": {"ωB97M-V": 211.8, "PBE0-D3(BJ)": 217.2, "r²SCAN-D4": 217.3, "ωB97M(2)": 216.6, "CCSD(T)": 221.0}, "agreement": "The 5 values agree on its sign. They span 9 kJ/mol, or 4% of ωB97M-V's.", "its_parts_kJ_per_mol": {"ωB97M-V electronic energy": 234.1, "spin–orbit shift": -0.7, "PBE0-D3(BJ) zero-point energy": -23.1, "heating to 298 K": 1.5}, "PBE0-D3(BJ)_entropy_at_298_K_J_per_mol_K": 173, "ωB97M-V_Gibbs_energy_at_1_bar_kJ_per_mol": {"298 K": 160, "500 K": 123, "700 K": 85}, "D3(BJ)_dispersion's_part_of_PBE0's_value_kJ_per_mol": 7.0}, "barrier": {"path": "One step, in the reactant's spin, in which a hydrogen moves from the ligand's β carbon to the centre, through a four-membered ring. No other mechanism was searched, and one may be faster.", "search": "It's the lowest found in 48 tries with the learned potential OrbMol-v2, refined in PBE0-D3(BJ). It was followed downhill to both sides in PBE0-D3(BJ) too. ", "check_against_measurements": "This reaction counts as unchecked, as the check had too few cases like it. A check on 9 measured activation energies (of β-hydride elimination from alkyls of B, Al and Ga, and of the decay of SiH4, Si2H6 and GeH4) missed its marks, as only 5 gave a saddle in PBE0. With ωB97M-V added for such saddles, 9 of the same cases give one, and ωB97M-V is off by a mean of 10 kJ/mol (6.3%), and most on Si2H6, whose saddle lies under its products. Its changes between like molecules are 83% off, and too few are clear for a verdict.", "notes": ["In enthalpy the saddle lies below the separate products, so parting those takes more than this barrier."], "from_the_separate_reactants_to_the_saddle_without_tunnelling": {"enthalpy_at_298_K_kJ_per_mol": {"ωB97M-V": 99.4, "PBE0-D3(BJ)": 106.3, "r²SCAN-D4": 96.2, "ωB97M(2)": 103.7, "CCSD(T)": 109.1}, "agreement": "The 5 values agree on its sign. They span 13 kJ/mol, or 13% of ωB97M-V's.", "its_parts_kJ_per_mol": {"ωB97M-V electronic energy": 118.4, "spin–orbit shift": -0.1, "PBE0-D3(BJ) zero-point energy": -18.8, "heating to 298 K": -0.1}, "PBE0-D3(BJ)_entropy_at_298_K_J_per_mol_K": -18, "ωB97M-V_Gibbs_energy_at_1_bar_kJ_per_mol": {"298 K": 105, "500 K": 108, "700 K": 111}, "D3(BJ)_dispersion's_part_of_PBE0's_value_kJ_per_mol": -4.0}, "saddle_in_PBE0-D3(BJ)": {"imaginary_wavenumber_cm⁻¹": 125, "breaking": [{"bond": "C–H", "length_Å": 2.512, "order": 0.07}, {"bond": "Lu–O", "length_Å": 2.246, "order": 0.39}], "forming": [{"bond": "Lu–H", "length_Å": 2.0, "order": 0.66}], "moving_hydrogen's_intrinsic_charge_e": -0.44, "centre's_intrinsic_charge_e": 1.16, "atoms_Å": "Lu 0.000 0.000 0.000; C -3.742 -0.423 1.219; C -2.904 0.146 0.129; C -3.165 1.553 -0.291; O -2.114 -0.571 -0.501; H -4.800 -0.291 0.973; H -3.517 -1.475 1.371; H -3.547 0.137 2.134; H -0.949 0.887 1.521; H -2.354 1.937 -0.907; H -3.319 2.194 0.575; H -4.089 1.552 -0.881; C 3.478 -1.972 -0.060; C 2.275 -2.338 0.795; C 2.620 -2.318 2.275; O 1.216 -1.478 0.537; H 4.307 -2.666 0.101; H 3.819 -0.964 0.188; H 3.213 -1.991 -1.119; H 1.970 -3.363 0.532; H 2.950 -1.318 2.567; H 3.419 -3.027 2.506; H 1.744 -2.575 2.871; C 0.840 3.639 -2.003; C 1.419 2.235 -2.060; C 2.877 2.217 -1.632; O 0.669 1.376 -1.267; H -0.204 3.631 -2.323; H 0.881 4.017 -0.979; H 1.392 4.324 -2.650; H 1.368 1.888 -3.104; H 3.490 2.855 -2.273; H 2.967 2.576 -0.602; H 3.274 1.201 -1.676"}}, "rates": {"method": "Transition-state theory for this one path, with no tunnelling or recrossing. It's capped where the step or its reverse would outrun the collisions of hard spheres 5 Å across. It's the forward rate alone, in the high-pressure limit, so a small molecule at a reactor's pressure can be far slower, and a surface far faster. The rates aren't checked against measurements, and an error of 10 kJ/mol changes one 8-fold at 300 °C. The methods share their entropies, whose error can be tenfold too, and isn't in the spread.", "200 °C": {"log10_of_the_rate_per_s": {"ωB97M-V": -4.4, "PBE0-D3(BJ)": -5.0, "r²SCAN-D4": -5.0, "ωB97M(2)": -4.9, "CCSD(T)": -5.4}, "spread_across_methods_in_powers_of_ten": 1.0, "in_ωB97M-V": {"set_by": "the products' parting", "ΔH_kJ_per_mol": 211, "log10_of_the_prefactor_of_exp(−ΔH/RT)_per_s": 19.0}}, "300 °C": {"log10_of_the_rate_per_s": {"ωB97M-V": -0.2, "PBE0-D3(BJ)": -0.7, "r²SCAN-D4": -0.8, "ωB97M(2)": -0.7, "CCSD(T)": -1.1}, "spread_across_methods_in_powers_of_ten": 0.8, "in_ωB97M-V": {"set_by": "the products' parting", "ΔH_kJ_per_mol": 211, "log10_of_the_prefactor_of_exp(−ΔH/RT)_per_s": 19.0}}, "400 °C": {"log10_of_the_rate_per_s": {"ωB97M-V": 2.6, "PBE0-D3(BJ)": 2.2, "r²SCAN-D4": 2.2, "ωB97M(2)": 2.3, "CCSD(T)": 1.9}, "spread_across_methods_in_powers_of_ten": 0.7, "in_ωB97M-V": {"set_by": "the products' parting", "ΔH_kJ_per_mol": 210, "log10_of_the_prefactor_of_exp(−ΔH/RT)_per_s": 19.0}}}, "species": [{"species": "Lu(OiPr)3", "name": "triisopropoxolutetium", "formula": "C9H21LuO3", "spin": "singlet", "starts_relaxed": {"by the learned potential": 48, "by DFT, until clearly higher": 2}, "in_PBE0-D3(BJ)": {"bonds_to_the_centre": [{"ligand": "OiPr", "count": 3, "distances_Å": {"Lu–O": 1.991}, "bond_order": 0.92, "relaxed_force_constant_N_per_m": 317, "ligand's_intrinsic_charge_e": -0.45}], "angles_degrees": {"O–Lu–O": [120]}, "centre's_charge_e": {"intrinsic": 1.35, "Bader": 2.22}, "dipole_moment_D": 0.37, "highest_filled_level_eV": -7.02, "orbital_gap_eV": 5.51, "zero_point_energy_kJ_per_mol": 766.5, "entropy_at_298_K_J_per_mol_K": 637, "strongest_harmonic_infrared_bands_[cm⁻¹,km/mol]": [[1043, 343], [1213, 1125], [2968, 187], [3039, 126], [3123, 279]], "atoms_Å": "Lu 0.000 0.000 0.000; C -4.110 -0.499 0.410; C -3.149 0.416 1.150; C -3.522 1.877 0.969; O -1.847 0.190 0.718; H -4.089 -0.276 -0.661; H -3.824 -1.543 0.549; H -5.134 -0.371 0.766; H -3.211 0.176 2.222; H -2.824 2.519 1.510; H -4.530 2.079 1.338; H -3.481 2.145 -0.090; C 3.310 -2.436 0.246; C 2.154 -2.298 1.221; C 2.634 -1.860 2.594; O 1.212 -1.399 0.733; H 4.041 -3.169 0.596; H 3.815 -1.474 0.126; H 2.947 -2.755 -0.733; H 1.676 -3.284 1.329; H 3.134 -0.890 2.523; H 3.340 -2.578 3.016; H 1.790 -1.763 3.279; C 0.433 3.599 -1.982; C 1.192 2.296 -2.170; C 2.682 2.478 -1.939; O 0.688 1.317 -1.321; H -0.635 3.444 -2.145; H 0.573 3.969 -0.963; H 0.782 4.366 -2.677; H 1.046 1.964 -3.210; H 3.105 3.208 -2.633; H 2.863 2.828 -0.920; H 3.206 1.530 -2.072"}}, {"species": "LuH(OiPr)2", "name": "hydridodiisopropoxolutetium", "formula": "C6H15LuO2", "spin": "singlet", "starts_relaxed": {"by the learned potential": 36, "by DFT, until clearly higher": 3}, "in_PBE0-D3(BJ)": {"bonds_to_the_centre": [{"ligand": "H", "count": 1, "distances_Å": {"Lu–H": 1.967}, "bond_order": 0.77, "relaxed_force_constant_N_per_m": 117, "ligand's_intrinsic_charge_e": -0.44}, {"ligand": "OiPr", "count": 2, "distances_Å": {"Lu–O": 1.97}, "bond_order": 0.98, "relaxed_force_constant_N_per_m": 321, "ligand's_intrinsic_charge_e": -0.41}], "angles_degrees": {"H–Lu–O": [115], "O–Lu–O": [119]}, "centre's_charge_e": {"intrinsic": 1.27, "Bader": 2.1}, "dipole_moment_D": 3.01, "highest_filled_level_eV": -6.79, "orbital_gap_eV": 5.19, "zero_point_energy_kJ_per_mol": 523.9, "entropy_at_298_K_J_per_mol_K": 515, "strongest_harmonic_infrared_bands_[cm⁻¹,km/mol]": [[160, 189], [1205, 347], [1231, 309], [1464, 309], [3119, 132]], "atoms_Å": "Lu 0.000 0.000 0.000; H 1.471 1.209 0.495; C -2.495 1.811 -2.585; C -2.836 1.289 -1.201; C -3.831 0.143 -1.265; O -1.675 0.883 -0.543; H -1.772 2.626 -2.517; H -2.058 1.012 -3.190; H -3.385 2.181 -3.098; H -3.289 2.109 -0.625; H -4.065 -0.216 -0.261; H -4.762 0.455 -1.743; H -3.410 -0.687 -1.838; C 1.635 -2.366 -2.909; C 0.683 -2.736 -1.787; C -0.672 -3.168 -2.320; O 0.539 -1.663 -0.908; H 1.804 -3.213 -3.578; H 1.219 -1.543 -3.497; H 2.596 -2.047 -2.504; H 1.119 -3.579 -1.231; H -1.127 -2.352 -2.888; H -1.342 -3.430 -1.500; H -0.581 -4.035 -2.979"}}, {"species": "Me2CO", "name": "acetone", "formula": "C3H6O", "smiles": "CC(C)=O", "spin": "singlet"}], "run_times": ["search over shapes, conformers and spins, with the learned potential OrbMol-v2, 3 runs (10 to 34 atoms): 17 to 261 s each on 4 vCPUs (AMD EPYC, Intel Xeon).", "PBE0-D3(BJ) relaxations and vibrations, in the DFT code, 2 runs (24 to 34 atoms): 457 to 622 s each on 16 vCPUs (AMD EPYC, Intel Xeon).", "single points in four functionals, with PBE0's charges and bond orders, in the DFT code, 3 runs (24 to 34 atoms): 111 to 283 s each on 16 vCPUs (AMD EPYC).", "PBE0-D3(BJ) relaxations and vibrations, in the DFT code (10 atoms): 15 s on 4 vCPUs (AMD EPYC).", "single points in four functionals, with PBE0's charges and bond orders, in the DFT code (10 atoms): 29 s on 4 vCPUs (AMD EPYC).", "PBE0 single points without and with spin–orbit coupling, in the DFT code, 2 runs (34 atoms): 40 to 52 s each on 16 vCPUs (AMD EPYC).", "CCSD(T) in a triple-zeta basis, and MP2 in a quadruple-zeta one, in the DFT code, 3 runs (24 to 34 atoms): 37 to 92 s each on one H200.", "PBE0 single points without and with spin–orbit coupling, in the DFT code (24 atoms): 52 s on 8 vCPUs (AMD EPYC).", "PBE0 single points without and with spin–orbit coupling, in the DFT code (10 atoms): 5 s on 4 vCPUs (AMD EPYC).", "CCSD(T) in a triple-zeta basis, and MP2 in a quadruple-zeta one, in the DFT code (10 atoms): 11 s on 8 vCPUs (AMD EPYC).", "search for the saddle point, with the learned potential OrbMol-v2 (34 atoms): 1,024 s on 4 vCPUs (AMD EPYC).", "PBE0-D3(BJ) saddle search and vibrations, in the DFT code (34 atoms): 928 s on 16 vCPUs (AMD EPYC)."]}